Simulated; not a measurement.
{"formula": "MgCrO4", "space_group": "Cmcm", "property": "orbital make-up of the electronic states", "method": {"name": "r²SCAN, with Löwdin's projections of the states", "program": "our DFT code", "known_error": "In our tests on 61 crystals, our DFT code and VASP agreed within 0.05 eV on a centre and 1 point on a share nine times in ten, but another choice of orbitals often changes a share by 10 to 60% of itself, and typically moves a centre by 0.1 eV, or by 0.3 for an early metal's d and 0.7 for a metal's p."}, "notes": ["Our DFT code projects the states on free atoms' orbitals, made orthogonal by Löwdin's method, and our own script averages over energy, so counts and shares are approximate.", "A shell's centre is the mean energy of the middle 80% of its filled states, over all its element's atoms, and its marks are the means around their 10% and 90% points. Its count includes its share of the bonds, so a formally empty shell has one too.", "What a shell has below the lowest energy that is counted, as in the 2s bands of N, O and F, is left out, so its count can be short.", "Energies are from the valence-band top, and states are counted down to −12 eV. A shell may have gaps between its marks, so its centre is a mean and needn't be a level. Weight in a distant band can pull a mark far out, and the centre too.", "The shares of the highest filled and the lowest empty state are means over any states that are degenerate with them. Those within 0.3 eV can differ, since a flatter band nearby can outweigh that state.", "The rest of the states lies in shells that aren't named, such as most elements' outer s, or in no orbital, as between the atoms. Most metals' empty p shells aren't projected on, so their neighbours' counts and shares take in part of that weight.", "The remaining notes are on the crystal's structure and ground state.", "In a chromate or an alkali metal's vanadate, the gap in r²SCAN can be too wide, as four were by 15 to 23% in our tests."], "structure": {"cell": {"a": 5.484, "b": 8.315, "c": 6.344}, "sites": [["Mg", "4a", 0, 0, 0], ["Cr", "4c", 0, 0.3587, 0.25], ["O", "8f", 0, 0.2467, 0.0438], ["O", "8g", 0.2478, 0.973, 0.25]], "relaxed_in": "r²SCAN", "starting_structure": "a calculated one from the Materials Project"}, "values": {"filled_shells": {"Cr 3d": {"electrons_per_atom": 3.9, "centre_eV": -3.79, "lower_mark_eV": -4.7, "upper_mark_eV": -2.6}, "O 2p": {"electrons_per_atom": 4.8, "centre_eV": -2.24, "lower_mark_eV": -4.3, "upper_mark_eV": -0.6}}, "shares_within_0.3_eV_of_the_valence_band_top_percent": {"O 2p": 99, "the rest": 1}, "shares_within_0.3_eV_of_the_conduction_band_bottom_percent": {"Cr 3d": 56, "O 2p": 37, "the rest": 7}, "shares_of_the_highest_filled_state_percent": {"O 2p": 100}, "shares_of_the_lowest_empty_state_percent": {"Cr 3d": 58, "O 2p": 34, "the rest": 8}}, "ground_state": {"method": "r²SCAN", "program": "our DFT code", "energy_above_hull_meV_per_atom": 0, "magnetic_order": "none"}, "run_times": {"this_property": ["Our DFT code, r²SCAN single point with density of states (12 atoms, 144 k-points, 1,296-point k-mesh for the density of states): 7 s on 16 vCPUs (AMD EPYC)."]}}